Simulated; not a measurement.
{"material": "amorphous Hf₆₉La₂₂Sc₉ oxide", "family": "amorphous high-κ oxides", "design": {"base": "Hf", "second": "La", "second_percent": 22, "third": "Sc", "third_percent": 9, "fourth": null, "fourth_percent": 0, "nitrogen": 0}, "nominal_atomic_percent": {"Hf": 24.25, "La": 7.73, "O": 64.85, "Sc": 3.16}, "method": "One cell of this glass, which learned potentials quenched from the melt and DFT then relaxed. One cell's values scatter about the glass's. Springs kept the hot anions from pairing. So fast a quench leaves more disorder than a real glass has, and the composition may really crystallise or unmix. VASP then calculated the cells in r²SCAN+rVV10 at one k-point, without spin. A cell counts as relaxed if no force is over 0.15 eV/Å. A learned potential proposes how the ions follow a strain or a field, and directions in which it slides are pinned. That can leave one cell's modulus a fifth too high. The moduli are Voigt's averages, an upper bound. Neighbours are counted within 1.32 times the cation's usual distance to its three nearest anions, and their means are over the cations. The mean bond length averages each kind of bond's median. The formation energy is from the elements' crystals and molecules, whose runs had their own cutoff and k-meshes, with no correction. The electrons' responses are plain r²SCAN's. The spectrum is of independent electrons on a finer mesh, with the empty bands raised by HSE06's shift. Tauc's line is fitted where α is 30,000 to 200,000 per cm, and no gap is given where it ends well below the cells' lowest transitions. The index is at 633 nm, from ε∞ in a finite field, with that spectrum's dispersion.", "check_against_measurements": {"summary": "Against measurements on dense films and bulk glasses of oxides and oxynitrides, this method's mean error, and its root-mean-square error in a change, were: density 1% low and 5% (45 cases); Young's modulus 18% low and 21% (29 cases); index 1% high and 3% (34 cases); dielectric constant κ 3% low and 37% (76 cases); Tauc gap 13% low and 23% (31 cases, and 1 with no value). Over amorphous materials of all sorts, they were 1% high and 2% for 50 bond lengths, and 1% high and 13% for 53 coordination numbers. No formation energy or thermal conductivity was compared.", "properties": {"density": {"bar": "met", "least_change_taken_as_resolved": "12%"}, "Young's modulus": {"bar": "missed, with an error in a change of 21% (23% among films), against a bar of 11% and 64% for predicting no change", "least_change_taken_as_resolved": "26%"}, "refractive index": {"bar": "missed, with an error in a change of 4.1% among films, against a bar of 3.5% and 19% for predicting no change", "least_change_taken_as_resolved": "7%"}, "dielectric constant κ": {"bar": "missed, with an error in a change of 37% (45% among films), against a bar of 15% and 90% for predicting no change", "least_change_taken_as_resolved": "57%"}, "Tauc gap": {"bar": "missed, with an error in a change of 23%, against a bar of 9% and 39% for predicting no change", "least_change_taken_as_resolved": "26%"}, "mean bond length": {"bar": "missed, with an error in a change of 2.7% among films, against a bar of 2% and 22% for predicting no change", "least_change_taken_as_resolved": "4%"}, "mean coordination number": {"bar": "missed, with an error in a change of 13% (15% among films), against a bar of 10% and 69% for predicting no change", "least_change_taken_as_resolved": "17%"}}}, "atoms_in_the_cell": {"Hf": 24, "La": 8, "O": 63, "Sc": 2}, "density_g_per_cm3": 8.386, "youngs_modulus_gpa": 109.199, "mean_coordination": 6.529, "mean_bond_length_angstrom": 2.21, "formation_energy_ev_per_atom": -3.752, "static_dielectric_constant": 22.83, "refractive_index": 2.091, "tauc_gap_ev": 5.343, "bulk_modulus_gpa": 121.094, "shear_modulus_gpa": 40.453, "electronic_dielectric_constant": 4.247, "hse06_gap_between_levels_at_gamma_ev": 4.837, "failures": [], "structure_from_the_learned_potential": {"cubic_cell_side_angstrom": 10.889, "positions_angstrom": {"Hf": [[5.512, 9.819, 6.888], [1.197, 2.83, 5.328], [10.2, 0.252, 6.646], [10.173, 5.735, 5.877], [0.021, 10.325, 3.451], [9.12, 5.787, 10.283], [7.792, 9.863, 4.737], [4.443, 9.071, 3.405], [5.113, 1.101, 3.867], [2.881, 4.198, 10.41], [10.353, 3.179, 8.74], [7.472, 0.099, 1.662], [4.158, 4.021, 7.22], [7.616, 4.575, 7.462], [2.46, 9.444, 6.013], [1.394, 7.76, 1.079], [8.945, 2.341, 4.251], [2.189, 6.28, 4.839], [8.89, 8.139, 7.557], [10.458, 2.111, 0.801], [2.708, 1.42, 1.81], [5.472, 6.442, 9.068], [7.598, 7.458, 2.179], [4.097, 6.429, 1.48]], "La": [[10.026, 9.697, 10.497], [1.44, 6.609, 8.485], [6.274, 2.066, 9.675], [0.091, 4.985, 2.522], [5.948, 6.392, 4.94], [2.323, 1.164, 8.561], [4.372, 9.613, 10.426], [6.618, 4.071, 2.016]], "O": [[3.651, 10.029, 7.837], [7.903, 5.914, 0.898], [8.849, 0.97, 0.433], [5.806, 5.59, 7.144], [1.812, 4.339, 4.024], [0.077, 2.191, 7.103], [7.5, 5.635, 3.346], [6.018, 0.306, 0.276], [1.267, 4.141, 9.163], [0.135, 6.534, 4.314], [5.946, 3.254, 7.711], [6.261, 0.325, 5.407], [8.534, 1.042, 5.808], [1.263, 10.736, 6.86], [10.831, 1.319, 4.617], [8.325, 2.748, 8.364], [4.781, 5.179, 2.978], [8.284, 8.168, 3.834], [4.732, 4.75, 0.35], [10.234, 3.89, 4.813], [0.144, 1.507, 9.81], [0.049, 9.035, 1.866], [8.893, 0.134, 3.23], [1.745, 3.185, 0.981], [0.695, 0.811, 1.932], [8.239, 6.378, 6.462], [9.639, 5.062, 8.201], [10.614, 7.417, 7.012], [2.716, 2.703, 6.699], [1.272, 8.605, 10.147], [5.913, 8.665, 5.113], [8.051, 9.155, 1.059], [3.006, 0.622, 10.852], [5.647, 7.618, 2.47], [9.744, 9.966, 8.203], [7.79, 3.542, 5.647], [3.854, 10.856, 2.602], [6.071, 0.564, 8.037], [3.658, 7.564, 4.377], [2.499, 6.162, 0.034], [9.763, 3.826, 10.694], [2.559, 1.949, 3.963], [3.884, 2.864, 9.209], [5.078, 7.384, 10.778], [9.548, 3.013, 2.392], [1.642, 9.513, 4.206], [5.649, 8.247, 8.284], [5.08, 2.679, 5.16], [3.326, 8.479, 1.534], [8.995, 7.669, 9.477], [2.345, 7.537, 6.569], [6.25, 10.225, 3.116], [10.663, 6.47, 0.582], [2.134, 6.383, 2.537], [1.105, 5.122, 6.444], [9.919, 9.722, 5.247], [4.057, 10.319, 5.174], [3.681, 5.469, 8.624], [7.193, 5.37, 9.354], [3.778, 5.099, 5.521], [4.482, 2.503, 2.331], [7.623, 9.415, 6.734], [7.029, 1.925, 3.115]], "Sc": [[3.756, 3.697, 3.924], [6.777, 1.886, 6.469]]}}, "structure_relaxed_by_dft": {"cubic_cell_side_angstrom": 10.874, "positions_angstrom": {"Hf": [[5.497, 9.824, 6.889], [1.194, 2.83, 5.314], [10.187, 0.261, 6.626], [10.127, 5.705, 5.838], [0.014, 10.295, 3.452], [9.115, 5.773, 10.258], [7.759, 9.863, 4.745], [4.434, 9.06, 3.383], [5.029, 1.098, 3.929], [2.876, 4.195, 10.373], [10.329, 3.16, 8.728], [7.458, 0.104, 1.684], [4.162, 3.998, 7.18], [7.607, 4.58, 7.461], [2.465, 9.423, 6.01], [1.404, 7.758, 1.067], [8.929, 2.326, 4.228], [2.167, 6.282, 4.81], [8.899, 8.148, 7.523], [10.48, 2.101, 0.802], [2.72, 1.421, 1.792], [5.456, 6.431, 9.038], [7.605, 7.435, 2.176], [4.093, 6.407, 1.478]], "La": [[9.995, 9.69, 10.481], [1.405, 6.573, 8.461], [6.235, 2.092, 9.701], [0.082, 4.972, 2.496], [5.941, 6.395, 4.925], [2.299, 1.164, 8.534], [4.386, 9.597, 10.397], [6.616, 4.052, 2.013]], "O": [[3.623, 10.007, 7.817], [7.916, 5.892, 0.905], [8.865, 0.942, 0.47], [5.792, 5.571, 7.129], [1.822, 4.323, 3.995], [0.073, 2.198, 7.078], [7.528, 5.607, 3.354], [6.016, 0.313, 0.294], [1.261, 4.124, 9.135], [0.111, 6.523, 4.284], [5.956, 3.263, 7.722], [6.234, 0.354, 5.434], [8.515, 1.034, 5.789], [1.262, 10.731, 6.813], [10.826, 1.299, 4.605], [8.31, 2.729, 8.362], [4.796, 5.181, 2.98], [8.253, 8.162, 3.84], [4.724, 4.705, 0.357], [10.224, 3.872, 4.77], [0.14, 1.476, 9.783], [0.05, 9.036, 1.84], [8.876, 0.128, 3.249], [1.728, 3.172, 0.961], [0.722, 0.806, 1.955], [8.211, 6.387, 6.467], [9.632, 5.043, 8.184], [10.601, 7.383, 6.966], [2.697, 2.704, 6.685], [1.29, 8.58, 10.113], [5.896, 8.676, 5.11], [8.025, 9.141, 1.079], [3.028, 0.638, 10.819], [5.656, 7.606, 2.46], [9.746, 9.957, 8.183], [7.814, 3.556, 5.669], [3.818, 10.835, 2.595], [6.038, 0.572, 8.059], [3.657, 7.562, 4.371], [2.494, 6.14, 0.044], [9.776, 3.821, 10.682], [2.617, 1.934, 3.99], [3.88, 2.869, 9.165], [5.071, 7.35, 10.761], [9.542, 2.996, 2.371], [1.627, 9.468, 4.205], [5.625, 8.247, 8.282], [5.071, 2.718, 5.214], [3.335, 8.461, 1.524], [9.011, 7.651, 9.437], [2.328, 7.514, 6.55], [6.21, 10.256, 3.141], [10.648, 6.473, 0.571], [2.136, 6.381, 2.536], [1.08, 5.088, 6.392], [9.887, 9.694, 5.257], [4.043, 10.328, 5.149], [3.666, 5.457, 8.61], [7.187, 5.384, 9.351], [3.758, 5.113, 5.511], [4.485, 2.495, 2.35], [7.588, 9.417, 6.743], [7.039, 1.945, 3.128]], "Sc": [[3.76, 3.71, 3.926], [6.794, 1.889, 6.505]]}}, "run_times": ["melt and quench on the learned potential PET-MAD-S 1.6 (with VASP's single points, to correct its pressure), 6 runs (97 to 102 atoms): 8,238 to 12,761 s each on 4 vCPUs (AMD EPYC).", "r²SCAN+rVV10 relaxation in VASP, 6 runs (97 to 102 atoms): 386 to 6,298 s each on 16 vCPUs (AMD EPYC, Intel Xeon).", "r²SCAN response to a field in VASP, 4 runs (97 to 102 atoms): 2,990 to 4,053 s each on 16 vCPUs (AMD EPYC).", "r²SCAN+rVV10 force constants in VASP, 4 runs (97 to 102 atoms): 875 to 2,659 s each on 16 vCPUs (AMD EPYC).", "r²SCAN+rVV10 elastic constants in VASP, 6 runs (97 to 102 atoms): 1,626 to 3,434 s each on 16 vCPUs (AMD EPYC).", "HSE06 levels in VASP, 4 runs (97 to 102 atoms): 336 to 433 s each on 16 vCPUs (AMD EPYC, Intel Xeon).", "r²SCAN optical spectrum in VASP, 4 runs (97 to 102 atoms): 1,298 to 1,555 s each on 16 vCPUs (AMD EPYC)."]}